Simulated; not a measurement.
{"formula": "FeP4", "space_group": "P2_1/c", "property": "point defect", "of": {"defect": "Ge on P's site", "site": ["P", "4e", 0.0725, 0.7249, 0.8644]}, "method": {"name": "r²SCAN supercell at one k-point, searched from several starting structures in PBEsol, corrected for its size, and set against HSE06's band edges", "program": "VASP 6.6.1, with our DFT code for the band edges and the permittivity, and pydefect 0.10.1 for the correction", "known_error": "Twenty-four acceptors' levels were 0.26 eV from measured ones on average, and mostly too deep; formation energies were 0.5 eV off for Schottky and Frenkel pairs, nearly all in halides, and a like calculation of neutral oxygen vacancies was 0.8 eV off."}, "notes": ["The remaining notes are on the crystal's structure and ground state.", "A real form can lie above another if it is made at high pressure or temperature. DFT can also misrank two forms, as r²SCAN puts rutile above anatase, and hcp Co above bcc.", "r²SCAN puts the magnetic metals Cr, Fe and Co too low in energy beside many of their compounds, so one that has been made can seem unstable, most of all where that element is among its competing phases.", "The gap in r²SCAN is typically 20 to 30% too narrow, by our tests."], "caution": "The crystal's structure or ground state is in some doubt; see the notes after the results.", "structure": {"cell": {"a": 4.615, "b": 13.641, "c": 6.997, "beta": 101.57}, "sites": [["Fe", "2a", 0, 0, 0], ["Fe", "4e", 0.1426, 0.1695, 0.3812], ["P", "4e", 0.0725, 0.7249, 0.8644], ["P", "4e", 0.1961, 0.5535, 0.2506], ["P", "4e", 0.2636, 0.6129, 0.6953], ["P", "4e", 0.3455, 0.1072, 0.1465], ["P", "4e", 0.3686, 0.056, 0.5706], ["P", "4e", 0.4927, 0.2195, 0.9686]], "relaxed_in": "r²SCAN", "starting_structure": "a calculated one from the Materials Project"}, "values": {"host_band_gap_eV": 2.04, "stable_charges": [0, -1], "transition_levels": [{"charges": "0/-1", "above_valence_band_eV": 0.81, "below_conduction_band_eV": 1.23}], "formation_energy_with_fermi_level_at_valence_band_top_eV": {"+1": 1.38, "0": 0.92, "-1": 1.74}, "formation_energy_with_fermi_level_in_mid_gap_eV": 0.71, "growth_for_these_energies": {"favours_the_defect": "most", "chemical_potentials_from_elements_at_0_K_eV": {"Ge": 0.0, "P": -0.22}, "in_equilibrium_with": ["elemental Ge", "solid FeP₂ from the Materials Project"]}, "unpaired_electrons": {"0": 1, "-1": 0}, "capture_of_a_carrier": {"charge_before": 0, "captures": "electron", "zero_phonon_line_eV": 1.23, "relaxation_energy_eV": 0.32, "mean_phonon_energy_meV": 37, "huang_rhys_factor": 8.4, "classical_barrier_to_nonradiative_capture_eV": 0.66, "emission_peak_if_radiative_eV": 0.91, "emission_width_at_300_K_eV": 0.33}}, "ground_state": {"method": "r²SCAN", "program": "our DFT code", "energy_above_hull_meV_per_atom": 6, "magnetic_order": "none"}, "notes_on_the_results": {"notes": ["Charges from +1 to −1 were calculated, in a supercell of 120 atoms whose images lie 10.4 Å apart. There, at one mean-value k-point, away from Γ, VASP relaxed eleven defect structures with PBEsol, and then, with r²SCAN, the best at each charge that the defect held. A relaxation stops, often at its first step in the second functional, once it is predicted to gain under 4 meV more in the first or 8 meV in the second, and that gain is counted. One that runs out of steps may have up to 50 meV left. The size correction (after Kumagai and Oba) uses a static permittivity of 19 to 21 by axis. Of three sites it is on the one that is lowest at a charge of −1, by 0.06 and 0.50 eV in PBEsol. Its other charges were started only there, and on another site its levels may differ. Of the six sites that P has, only three were calculated.", "Aligned by the mean electrostatic potential, HSE06's valence-band top lies 0.50 eV below r²SCAN's, and its conduction-band bottom 0.32 eV above r²SCAN's, whose gap is 1.22 eV with the supercell's settings. Unless it is said below, a deep level stays put while those edges move, so its depth changes by that edge's shift.", "No positive state was found to be stable in the gap (though the crossing (+1/0) lies only 0.46 eV inside the valence band).", "At a charge of −1, it has 2 P at 2.32 to 2.36 Å and 2 Fe at 2.37 Å, where P had 2 P at 2.23 Å and 2 Fe at 2.32 Å. At a charge of 0, with one unpaired electron and 58% of the atoms' spin on one Fe, it has 2 P at 2.33 to 2.36 Å and 2 Fe at 2.36 to 2.43 Å, where P had 2 P at 2.23 Å and 2 Fe at 2.32 Å.", "At a charge of 0 the defect can capture an electron from the conduction-band bottom, which frees 1.23 eV. The atoms then move, by 1.6 amu^½ Å in mass-weighted distance, and give 0.32 eV to phonons, so the emission peaks at 0.91 eV. By the forces that set off that motion, the phonons' mean energy is 37 meV, and so the Huang–Rhys factor is 8.4. That makes the band 0.26 eV wide at half its height in the cold, and 0.33 eV at 300 K. The two states' parabolas cross 0.66 eV up, which is the classical barrier to capture without light. Any error in HSE06's gap passes into these energies. Stiff modes rule the phonons' mean energy, so the Huang–Rhys factor is a lower bound. In our tests in GaN, this method's emission peaks were 0.15 to 0.9 eV too low.", "With the Fermi level less than 0.31 eV below the conduction-band bottom its energy is below zero, so it would form until it had pushed the Fermi level back.", "At a charge of +1, where it isn't stable, the last carriers may be the band's own, which only so small a cell holds near the defect. Only the nearest neighbours are listed, so longer bonds may be left out. HSE06 may make the gap of a non-magnetic compound of Fe far too wide, as it does pyrite's by over 1 eV, so levels may lie nearer one edge or both than is given. The edges' error also passes into the formation energies of charged states, and of those with a shallow or localised carrier.", "The remaining notes are on the crystal's structure and ground state.", "The crystal lies 6 meV per atom above another structure of this formula, a measured one (COD 1539808) in space group C2/c."]}, "run_times": {"this_property": ["Our DFT code, r²SCAN single point (30 atoms, 20 k-points): 12 s on 4 vCPUs (Intel Xeon 6975P-C).", "Our DFT code, HSE06 single point with band energies (30 atoms, 36 k-points, bands at 7 k-points): 5.0 min on 32 vCPUs (AMD EPYC).", "Our DFT code, r²SCAN single point with band energies (30 atoms, 56 k-points, bands at 4 k-points): 18 s on 4 vCPUs (AMD EPYC).", "Our DFT code, r²SCAN DFPT Γ-point phonons, permittivity and Born charges with their ground state (30 atoms, 56 k-points, further k-points of its own for the field's response): 2.9 min on 16 vCPUs (AMD EPYC).", "pydefect, finite-size charge corrections, 12 runs: 2 to 3 s each on 4 vCPUs (AMD EPYC), summing to 33 s.", "Its runs, timed or not, include those on the perfect crystal, and any on an element, but not those behind its hull of competing phases."]}}